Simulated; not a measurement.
{"formula": "Eu2B5O9Cl", "space_group": "Pnn2", "property": "Bader charges", "method": {"name": "r²SCAN, with Bader's analysis of the density", "program": "our DFT code", "known_error": "In our tests on over 100 crystals, our DFT code's and VASP's mean charges of an element differed by 0.01 e in the median, and by about 0.3 e at most, in perchlorates, where our DFT code's match a calculation with all the electrons."}, "notes": ["A Bader charge is not an oxidation state: in a salt it's usually smaller, and in an alloy it also counts how the atoms share the space.", "Our own script averages the atoms' charges, and gives any maximum of the density on a bond between two like atoms of a non-metal or metalloid to those atoms.", "The remaining notes are on the crystal's structure and ground state.", "r²SCAN can make the volume of a compound of divalent Eu 5% too small.", "r²SCAN puts europium's filled 4f states too high, so the real gap may be much wider than r²SCAN's.", "r²SCAN can choose the wrong magnetic order, or give one to a crystal that really has none."], "structure": {"cell": {"a": 11.285, "b": 11.379, "c": 6.507}, "sites": [["Eu", "4c", 0.0496, 0.2475, 0], ["Eu", "4c", 0.2406, 0.4729, 0.3389], ["B", "4c", 0.001, 0.7464, 0.4689], ["B", "4c", 0.1744, 0.7265, 0.696], ["B", "4c", 0.1999, 0.8134, 0.344], ["B", "4c", 0.2204, 0.2074, 0.5274], ["B", "4c", 0.2328, 0.037, 0.3032], ["O", "4c", 0.0462, 0.7134, 0.6536], ["O", "4c", 0.0715, 0.79, 0.3163], ["O", "4c", 0.1167, 0.2686, 0.4264], ["O", "4c", 0.179, 0.7548, 0.9139], ["O", "4c", 0.2088, 0.0777, 0.495], ["O", "4c", 0.228, 0.2209, 0.7477], ["O", "4c", 0.2297, 0.9236, 0.2415], ["O", "4c", 0.2275, 0.8178, 0.5651], ["O", "4c", 0.2363, 0.6149, 0.649], ["Cl", "2a", 0, 0, 0.8934], ["Cl", "2b", 0, 0.5, 0.1437]], "relaxed_in": "r²SCAN", "starting_structure": "a measured one from the Crystallography Open Database"}, "values": {"mean_charges_e": {"Eu": 1.65, "B": 2.43, "O": -1.63, "Cl": -0.81}, "mean_basin_volumes_Å3": {"Eu": 19.1, "B": 1.3, "O": 14.1, "Cl": 32.3}}, "ground_state": {"method": "r²SCAN", "program": "our DFT code", "energy_above_hull_meV_per_atom": 0, "magnetic_order": "ferromagnetic"}, "notes_on_the_results": {"notes": ["The basins leave out 2% of the cell, where the density is under 0.001 electrons per bohr³."]}, "run_times": {"this_property": ["Our DFT code, r²SCAN single point with Bader charges (68 atoms, 54 k-points, spin-polarised): 5.1 min on 16 vCPUs (AMD EPYC)."]}}